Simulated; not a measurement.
{"formula": "TbEr2YN4", "space_group": "P2/m", "property": "effective masses", "method": {"name": "r²SCAN without spin–orbit coupling or phonons, as the bare bands' conductivity masses, averaged over each edge's carriers at 300 K", "program": "Our DFT code and BoltzTraP2 26.3.1"}, "notes": ["A carrier's mass is the harmonic mean over directions.", "The distance to the next band is the least at one k-point, among the states within 0.1 eV of the edge.", "Real 4f levels, which are left out, can lie within the gap, and then take the place of a band edge.", "Coordinates of k are in the reciprocal axes of the conventional cell.", "The remaining notes are on the crystal's structure and ground state.", "Tb and Er are calculated as trivalent, with their 4f electrons held in the core, so those moments and levels are left out. Their PAW files are pslibrary's, regenerated with an added f projector that was set by agreement with VASP."], "caution": "Some of these results are doubtful; see the notes after them.", "values": {"electron_mass_mₑ": 0.2, "electron_masses_by_direction_mₑ": {"along b": 0.19, "across that direction": 0.2}, "electron_density_of_states_mass_mₑ": 0.57, "effective_density_of_conduction_states_at_300_K_per_cm3": 1.1e+19, "conduction_bottom_at": "zone-boundary point k = (0.5, 0.5, −0.5)", "distance_to_the_next_conduction_band_eV": 0.0, "hole_mass_mₑ": 0.5, "hole_masses_by_direction_mₑ": {"along b": 0.48, "across that direction": 0.51}, "hole_density_of_states_mass_mₑ": 1.1, "effective_density_of_valence_states_at_300_K_per_cm3": 3.1e+19, "valence_top_at": "Γ", "distance_to_the_next_valence_band_eV": 0.0}, "structure": {"cell": {"a": 5.958, "b": 3.44, "c": 5.959, "beta": 109.47}, "sites": [["Tb", "1a", 0, 0, 0], ["Er", "1f", 0, 0.5, 0.5], ["Er", "1g", 0.5, 0, 0.5], ["Y", "1e", 0.5, 0.5, 0], ["N", "2m", 0.2493, 0, 0.7462], ["N", "2n", 0.2519, 0.5, 0.2542]], "relaxed_in": "r²SCAN", "starting_structure": "a calculated one from the Alexandria database"}, "ground_state": {"method": "r²SCAN", "program": "our DFT code", "energy_above_hull_meV_per_atom": 5, "magnetic_order_without_4f_moments": "none"}, "notes_on_the_results": {"notes": ["The conduction band comes within 0.02 eV of its bottom at Γ too.", "Two bands meet at the conduction bottom, to within 5 meV.", "Three bands meet at the valence top, to within 5 meV.", "The gap of these bands, 0.44 eV, is well under HSE06's, 0.94, so a light band's mass is probably too light.", "The remaining notes are on the crystal's structure and ground state.", "In r²SCAN, a gap as narrow as this crystal's is often half the real one, or less."], "on_the_method": {"known_error": "These bands' gap is far from HSE06's, which our tests don't cover, and a light band's mass can then be off by a factor of two or more."}}, "run_times": {"this_property": ["Our DFT code, r²SCAN single point with band energies (8 atoms, 224 k-points, bands at 126 k-points): 14 s on 4 vCPUs (Intel Xeon).", "Our DFT code, r²SCAN single point with band energies, 4 runs (8 atoms, 224 k-points): from 8 s (bands at 320 k-points) to 15 s (bands at 259 k-points) on 16 vCPUs (Intel Xeon), summing to 47 s.", "BoltzTraP2, band interpolation and Boltzmann transport (8 atoms, 7 bands, 632 irreducible k-points): 10 s on 4 vCPUs (AMD EPYC).", "Together these used 14 vCPU-minutes."]}}